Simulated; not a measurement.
{"formula": "C12H18Al2Cl6S2", "space_group": "C2/c", "property": "point defect", "of": {"defect": "F on Cl's site", "site": ["Cl", "8f", 0.2298, 0.329, 0.3543]}, "method": {"name": "r²SCAN+rVV10 supercell at one k-point, searched from several starting structures in PBEsol, corrected for its size, and set against HSE06's band edges", "program": "VASP 6.6.1, with our DFT code for the band edges and the permittivity, and pydefect 0.10.1 for the correction"}, "notes": ["Charges from +2 to −2 were calculated, in a supercell of 80 atoms whose images lie 10.6 Å apart. There, at one mean-value k-point, away from Γ, VASP relaxed 16 defect structures with PBEsol, and then, with r²SCAN+rVV10, the best at each charge that the defect held. A relaxation stops, often at its first step in the second functional, once it is predicted to gain under 4 meV more in the first or 8 meV in the second, and that gain is counted. One that runs out of steps may have up to 50 meV left. The size correction (after Kumagai and Oba) uses a static permittivity of 3.1 to 3.6 by axis. Of three sites it is on the one that is lowest at a charge of 0, by 0.04 and 0.05 eV in PBEsol. Its other charges were started only there, and on another site its levels may differ.", "An electron that might trap itself beside it wasn't sought. Only the nearest neighbours are listed, so longer bonds may be left out.", "The remaining notes are on the crystal's structure and ground state.", "In a crystal of molecules, the gap in r²SCAN+rVV10 was typically 35 to 45% narrower than by G₀W₀ in our tests."], "caution": "Some of these results are doubtful; see the notes after them.", "values": {"stable_charges": null, "transition_levels": null, "formation_energy_with_fermi_level_at_valence_band_top_eV": null, "formation_energy_with_fermi_level_in_mid_gap_eV": null}, "structure": {"cell": {"a": 18.17, "b": 10.844, "c": 13.141, "beta": 127.4}, "sites": [["Al", "8f", 0.1364, 0.1983, 0.2145], ["C", "8f", 0.0261, 0.1825, 0.7267], ["C", "8f", 0.0281, 0.4059, 0.7307], ["C", "8f", 0.0481, 0.0659, 0.6894], ["C", "8f", 0.0541, 0.2946, 0.7086], ["C", "8f", 0.1721, 0.5109, 0.0601], ["C", "8f", 0.2415, 0.0659, 0.8824], ["H", "8f", 0.0116, 0.0043, 0.8645], ["H", "8f", 0.0505, 0.5077, 0.216], ["H", "8f", 0.0711, 0.0855, 0.6313], ["H", "8f", 0.0952, 0.2941, 0.674], ["H", "8f", 0.1137, 0.4485, 0.0235], ["H", "8f", 0.1783, 0.4296, 0.6319], ["H", "8f", 0.1562, 0.5674, 0.9805], ["H", "8f", 0.2485, 0.1299, 0.9518], ["H", "8f", 0.224, 0.1174, 0.7992], ["S", "8f", 0.1393, 0.0273, 0.3265], ["Cl", "8f", 0.0052, 0.2511, 0.3969], ["Cl", "8f", 0.1742, 0.1346, 0.099], ["Cl", "8f", 0.2298, 0.329, 0.3543]], "relaxed_in": "r²SCAN+rVV10", "starting_structure": "a measured one from the Crystallography Open Database"}, "ground_state": {"method": "r²SCAN+rVV10", "program": "our DFT code", "energy_above_hull_meV_per_atom": 57, "magnetic_order": "none"}, "notes_on_the_results": {"notes": ["The band edges are HSE06's, by our DFT code, 5.2 eV apart. Aligned by the mean electrostatic potential, HSE06's valence-band top lies 0.38 eV below r²SCAN+rVV10's, and its conduction-band bottom 0.38 eV above r²SCAN+rVV10's, whose gap is 4.44 eV with the supercell's settings. Unless it is said below, a deep level stays put while those edges move, so its depth changes by that edge's shift.", "The defect's levels aren't settled, since at a charge of +2 a run didn't finish or didn't settle, and at a charge of −2 the whole cell rearranged. Started from the same rearrangement, the perfect supercell gains nothing that matters in PBEsol, so the rearrangement is the defect's own, and reaches too far for this cell.", "The study goes on without counting those runs of the defect, so none of the numbers below is settled. That leaves no calculated state at a charge of +2 and −2, though one there may be stable. It may lie far lower, so any formation energy below may be far too high, and any charge beyond those that were calculated is a guess. As the Fermi level rises through the gap, the defect's charge goes from 0 to −1. (0/−1) lies 4.37 eV above the valence-band top and 0.83 eV below the conduction-band bottom.", "At a charge of 0, it has 1 Al at 1.66 Å, where Cl had 1 Al at 2.12 Å, and lies 0.4 Å off the site. At a charge of −1, with one unpaired electron and 33% of the atoms' spin on one C, it has 1 Al at 1.69 Å, where Cl had 1 Al at 2.12 Å, and lies 1.1 Å off the site, and one S atom has moved 0.9 Å towards the defect's site.", "Formation energy, not settled: 0.66 eV with the Fermi level in mid-gap (0.66 eV at the valence-band top and −0.17 eV at the conduction-band bottom), with chemical potentials, counted from the elements at 0 K, of −4.17 eV for F and −1.43 eV for Cl, in equilibrium with elemental C, solid AlCl₃ from the Materials Project, solid CH₄ from the Materials Project and solid AlF₃ from the Materials Project. By these energies the crystal can't form from Cl₂ and H₂ at 1000 K and 1 bar (−1.20 eV for Cl and −0.71 eV for H), so, of the growths that its competing phases allow, the one that needs the least of those gases is taken, whether or not it is the best. Where the energy is below zero, the defect would form until it had moved the Fermi level. These energies put the crystal 57 meV per atom above its competing phases of other formulas, so it is taken as level with them, which narrows the chemical potentials' range or fixes them.", "At a charge of −1 the defect can capture a hole from the valence-band top, which frees 4.37 eV. Its luminescence isn't settled, since its levels aren't, so these numbers are only for information. The atoms then move, by 9.1 amu^½ Å in mass-weighted distance, and give 2.06 eV to phonons, so the emission peaks at 2.31 eV. Of that relaxation, 0.12 eV is the correction for the cell's size, mostly for the ions' polarisation beyond it. The motion and its forces are only those within the cell. By the forces that set off that motion, the phonons' mean energy is 18 meV, and so the Huang–Rhys factor is 114. That makes the band 0.45 eV wide at half its height in the cold, and 0.78 eV at 300 K. The two states' parabolas cross 0.65 eV up, which is the classical barrier to capture without light. Any error in HSE06's gap passes into these energies.", "At a charge of +2 and −2 at least one starting structure didn't settle, or rearranged the whole cell, and is left out.", "These further numbers aren't settled. A state at a charge of −2 isn't counted, since the whole cell rearranged. If it is counted, then by r²SCAN+rVV10's own states, at 0, −1 and −2, (0/−2) lies 1.27 eV below the conduction-band bottom.", "The remaining notes are on the crystal's structure and ground state.", "The crystal's relaxation moved far from the starting structure.", "Its volume ends 8% smaller than in the measured structure from which it began. The calculation leaves out thermal and zero-point expansion."], "on_the_method": {"known_error": "This sort of defect wasn't checked systematically, but donors' levels deeper than 0.1 eV were 0.4 eV from measured ones on average, and anion vacancies' 0.6 eV; formation energies were 0.5 eV off for Schottky and Frenkel pairs, nearly all in halides, and a like calculation of neutral oxygen vacancies was 0.8 eV off."}}, "run_times": {"this_property": ["Our DFT code, r²SCAN single point, 2 runs (80 atoms): 9 s (16 k-points) and 35 s (45 k-points) on 16 vCPUs.", "Our DFT code, r²SCAN single point with band energies, 4 runs (80 atoms): from 20 s (3×3×3 k-mesh, bands at 4 k-points) to 49 s (16 k-points, bands at 48 k-points) on 16 vCPUs (Intel Xeon), summing to 2.1 min.", "Our DFT code, HSE06 single point with band energies (80 atoms, 9 k-points, bands at 3 k-points): 4.8 min on 32 vCPUs (Intel Xeon).", "Our DFT code, r²SCAN DFPT Γ-point phonons, permittivity and Born charges with their ground state (80 atoms, 16 k-points, further k-points of its own for the field's response): 2.6 min on 16 vCPUs (AMD EPYC).", "pydefect, finite-size charge corrections, 21 runs: 2 to 3 s each on 4 vCPUs (AMD EPYC), summing to 58 s.", "Its runs, timed or not, include those on the perfect crystal, and any on an element, but not those behind its hull of competing phases."]}}